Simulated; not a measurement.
{"formula": "CaPd5Si2", "space_group": "Immm", "property": "relaxed structure and formation energy", "method": {"name": "r²SCAN", "program": "dft", "known_error": "On alloys and other crystals with few anions or none in our tests, it missed measured formation enthalpies by 0.05 eV per atom and volumes by 1.5% on average. Its competing phases and elements may have used one too. Put on one zero, their energies agreed within 0.13 meV per atom in nine of ten, but about one magnetic run in fifty ended in another state."}, "notes": ["A learned potential took the relaxation's first steps, and DFT finished it. No distortion of lower symmetry was looked for, except any that an order of spins or orbitals brings, so the crystal may be unstable against one.", "The hull is built from a list of measured and predicted phases of these elements, in the same method. Most of those were relaxed by a learned potential and then loosely by DFT, which in a few left the potential's cell as it was.", "In our tests the cohesive energies of 22 transition metals missed by 0.4 eV per atom on average, and a compound carries its elements' errors in proportion.", "The states at the Fermi level are averaged over about 0.1 eV.", "A label such as Pd1 counts that element's sites, in the structure's order.", "The formation energy is relative to fcc Ca, fcc Pd (ferromagnetic in r²SCAN, unlike the real metal; the moments lower that metal by about 10 meV per Pd atom) and diamond Si.", "Our list of phases has no other structure of this formula, so none was compared."], "values": {"formation_energy_eV_per_atom": -0.743, "energy_above_hull_meV_per_atom": 28, "cohesive_energy_eV_per_atom": 4.73, "band_gap_eV": 0.0, "states_at_fermi_level_per_eV_per_atom": 0.37, "unenhanced_sommerfeld_coefficient_mJ_per_K2_per_mol_of_atoms": 0.87, "density_g_per_cm3": 7.86, "volume_Å3_per_atom": 16.6, "magnetic_order": "none", "dimensions_of_bonding": 3, "is_polar": false, "nearest_neighbours_Å": {"Pd–Si": 2.35, "Ca–Pd": 3.22}, "neighbours": {"Ca": "14 Pd (8 at 3.22, 2 at 3.47 and 4 at 3.72 Å), 4 Si at 3.23 Å and 2 Ca at 3.85 Å", "Pd1": "2 Si at 2.37 Å (180° apart), 8 Pd at 2.81 Å and 2 Ca at 3.47 Å", "Pd2": "3 Si (1 at 2.35 and 2 at 2.52 Å), 6 Pd at 2.76 to 3.02 Å and 2 Ca at 3.22 Å", "Si": "7 Pd (2 at 2.35, 1 at 2.37 and 4 at 2.52 Å) and 2 Ca at 3.23 Å"}, "shortest_distances_of_other_pairs_Å": {"Si–Si": 3.85}, "lowest_mixture_of_other_formulas": [{"formula": "Ca3Pd20Si6", "space_group": "Fm-3m", "share_of_atoms": 0.572, "formation_energy_eV_per_atom": -0.747, "structure_is_from": "Alexandria"}, {"formula": "Ca2Pd7Si4", "space_group": "Pmn2_1", "share_of_atoms": 0.428, "formation_energy_eV_per_atom": -0.803, "structure_is_by_analogy": true}], "energy_above_that_mixture_meV_per_atom": 28}, "structure": {"cell": {"a": 3.852, "b": 6.939, "c": 9.936}, "sites": [["Ca", "2a", 0, 0, 0], ["Pd", "2d", 0.5, 0, 0.5], ["Pd", "8l", 0, 0.199, 0.3481], ["Si", "4j", 0.5, 0, 0.2613]], "relaxed_in": "r²SCAN", "before_relaxation": {"source": "a calculated one from the Alexandria database", "space_group": "Immm", "cell": {"a": 3.864, "b": 6.977, "c": 10.073}, "sites": [["Ca", "2a", 0, 0, 0], ["Pd", "2d", 0.5, 0, 0.5], ["Pd", "8l", 0, 0.2006, 0.3491], ["Si", "4j", 0.5, 0, 0.2622]]}}, "notes_on_the_results": {"notes": ["The relaxed crystal is itself among the listed phases, one from Alexandria.", "No lower state came from starting with parallel spins."]}, "run_times": {"relaxation_and_ground_state": ["The learned potential PET-MAD, first guess at the structure, which DFT may not use (8 atoms): 12 s on 4 vCPUs (Intel Xeon).", "r²SCAN single point, 5 runs (8 atoms): from 9 s (288 k-points, light settings) to 23 s (675 k-points) on 4 vCPUs (AMD EPYC), summing to 71 s.", "r²SCAN relaxation, 2 runs (8 atoms): 6 s (288 k-points, 5 steps) and 13 s (675 k-points, 4 steps) on 16 vCPUs (AMD EPYC).", "r²SCAN single point with band energies (8 atoms, 320 k-points, bands at 286 k-points): 13 s on 16 vCPUs (AMD EPYC).", "Together these used 14 vCPU-minutes."]}}